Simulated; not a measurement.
{"formula": "Cs3Ba2CeO6", "space_group": "C2/m", "property": "band gap", "method": {"name": "HSE06, without phonons or spin–orbit coupling", "program": "dft", "known_error": "We have no test on such magnets, and in our tests on 44 magnetic insulators of 3d metals HSE06 missed the measured gap by 0.7 eV on average."}, "notes": ["The least direct gap is taken within one spin.", "HSE06's band edges were sought on its k-mesh, at points where the ground state's bands lie at or near their edges, and where its own levels pointed to a narrower gap. So a place that symmetry doesn't fix is usually taken from those bands, and is only rough.", "Coordinates of k are in the reciprocal axes of the conventional cell.", "The remaining notes are on the crystal's structure and ground state.", "r²SCAN leaves the 4f electron of trivalent Ce at the Fermi level, which can make an insulator a metal. A partly filled 4f shell has several states in r²SCAN, and a calculation can end in one that is up to 0.1 eV per atom above the lowest.", "Without a U, r²SCAN can turn an insulating oxide or halide with moments into a metal.", "r²SCAN can give a metal moments that are too large, or that the real one lacks, and can choose the wrong order."], "caution": "The crystal's structure or ground state is in some doubt; see the notes after the results.", "values": {"band_gap_eV": 0.27, "gap_type": "indirect", "valence_top_at": "near k = (0.57, 0, 0.24)", "conduction_bottom_at": "near k = (0.57, 0, −0.43)", "least_direct_gap_eV": 0.36, "least_direct_gap_at": "near k = (0.57, 0, −0.54)", "sizes_of_the_largest_moments_within_atomic_spheres_μB": {"O": 0.23}}, "structure": {"cell": {"a": 6.738, "b": 11.575, "c": 7.198, "beta": 108.5}, "sites": [["Cs", "2a", 0, 0, 0], ["Cs", "4g", 0, 0.3336, 0], ["Ba", "4h", 0, 0.1657, 0.5], ["Ce", "2d", 0, 0.5, 0.5], ["O", "4i", 0.2733, 0, 0.6844], ["O", "8j", 0.2018, 0.358, 0.6788]], "relaxed_in": "r²SCAN", "starting_structure": "a calculated one from the Alexandria database"}, "ground_state": {"method": "r²SCAN", "program": "dft", "energy_above_hull_meV_per_atom": 47, "band_gap_eV": 0.0, "magnetic_order": "ferromagnetic", "kind_of_order_is_decided_in_this_method": false}, "notes_on_the_results": {"notes": ["Both edges belong to the minority spin.", "The remaining notes are on the crystal's structure and ground state.", "The magnetic order is undecided, since a rougher run with opposed spins, which are slight within the atomic spheres, ended near or below parallel spins and wasn't followed up.", "The ground state's Fermi level lies about 0.2 eV below a gap of about 2.5 eV, with 1 hole between them for every 12 atoms."]}, "run_times": {"this_property": ["HSE06 single point with band energies, 2 runs (12 atoms, 63 k-points, spin-polarised): 12 min (bands at 9 k-points) and 19 min (bands at 16 k-points) on 16 vCPUs (Intel Xeon).", "PBEsol+U single point (12 atoms, 12 k-points, spin-polarised): 20 s on 4 vCPUs (Intel Xeon).", "HSE06 single point (12 atoms, 63 k-points, spin-polarised): 4.7 min on 16 vCPUs (Intel Xeon).", "Together these used 9.4 vCPU-hours."]}}